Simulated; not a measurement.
{"formula": "AgGaTe2", "space_group": "I-42d", "property": "the optical frequencies, with the atoms that move in each", "method": {"name": "lattice dynamics at Γ, starting from the crystal as relaxed in revPBE+D3", "program": "our DFT code", "run_in": "revPBE+D3", "as_run": ["Our DFT code calculated the vibrations at Γ by perturbation theory in revPBE+D3, for the relaxed crystal."], "in_general": "The harmonic frequencies at the zone centre of the primitive cell are calculated in the ground state's own method and magnetic order, for a metal or an insulator. They leave out the longitudinal shift, anharmonicity and the rest of the zone, so they can't show that a crystal is stable. Against 15 or more crystals' measurements, r²SCAN's and HSE06's highest frequency was typically 2 or 3% off, more if soft. Our DFT code gives the force constants, or VASP the forces on displaced atoms, from which our own scripts take them. The scripts impose the crystal's symmetry and the acoustic sum rule, and find the modes."}, "notes": ["Our DFT code calculated the vibrations at Γ by perturbation theory in revPBE+D3, for the relaxed crystal."], "caution": "Some of these results are doubtful; see the notes after them.", "structure": {"cell": {"a": 6.302, "c": 11.979}, "sites": [["Ag", "4a", 0, 0, 0], ["Ga", "4b", 0, 0, 0.5], ["Te", "8d", 0.2662, 0.25, 0.125]], "relaxed_in": "revPBE+D3", "starting_structure": "a measured one from the Crystallography Open Database"}, "values": {"lowest_optical_vibration_at_Γ_in_cm⁻¹": 16, "highest_vibration_at_Γ_without_the_longitudinal_shift_in_cm⁻¹": 209}, "notes_on_the_results": {"notes": ["Optical vibrations at Γ in cm⁻¹, each with the element that has the largest share of its kinetic energy: 16 (×2, 50% Ag), 47 (39% Te), 54 (57% Ag), 59 (×2, 53% Te), 123 (×2, 65% Ag), 129 (100% Te), 133 (100% Te), 135 (43% Ag), 142 (59% Te), 144 (100% Te), 149 (×2, 55% Te), 204 (56% Ga), 205 (×2, 60% Ga), 208 (74% Ga), 209 (×2, 74% Ga). In a polar crystal these are the transverse frequencies.", "The lowest frequency is too near zero to tell whether the crystal would distort, since for such a vibration a real one under 20 cm⁻¹ can't be told from an imaginary one.", "Each element's frequency in cm⁻¹, if one of its atoms moved in every primitive cell, all in step, with the other atoms held, as a root mean square over sites and directions: Ag 99, Ga 174 and Te 128. The root mean square of all the frequencies at Γ, with the three acoustic ones as zero, is 135 cm⁻¹."], "on_the_method": {"caveats": ["The lowest frequency is too near zero to tell whether the crystal would distort, since for such a vibration a real one under 20 cm⁻¹ can't be told from an imaginary one."]}}, "run_times": {"this_calculation": ["Our DFT code, revPBE+D3 DFPT Γ-point phonons with their ground state, 2 runs (8 atoms): 71 s (200 k-points) and 13 min (800 k-points) on 16 vCPUs."]}}